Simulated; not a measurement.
{"formula": "MnSO4", "space_group": "F-43m", "property": "Bader charges", "method": {"name": "r²SCAN+U (U = 1.7 eV on Mn), with Bader's analysis of the density", "program": "our DFT code", "known_error": "In our tests on over 100 crystals, our DFT code's and VASP's mean charges of an element differed by 0.01 e in the median, and by about 0.3 e at most, in perchlorates, where our DFT code's match a calculation with all the electrons."}, "notes": ["A Bader charge is not an oxidation state: in a salt it's usually smaller, and in an alloy it also counts how the atoms share the space.", "Our own script averages the atoms' charges, and gives any maximum of the density on a bond between two like atoms of a non-metal or metalloid to those atoms.", "The remaining notes are on the crystal's structure and ground state.", "In our tests on oxides of divalent Mn or Ni, the gap in r²SCAN with a U was mostly too narrow, by up to 1.8 eV.", "r²SCAN+U can choose the wrong magnetic order, or give one to a crystal that really has none."], "structure": {"cell": {"a": 8.04}, "sites": [["Mn", "4a", 0, 0, 0], ["S", "4c", 0.25, 0.25, 0.25], ["O", "16e", 0.1445, 0.1445, 0.1445]], "relaxed_in": "r²SCAN+U (U = 1.7 eV on Mn)", "starting_structure": "a calculated one from the Open Quantum Materials Database"}, "values": {"mean_charges_e": {"Mn": 1.65, "S": 4.18, "O": -1.46}, "mean_basin_volumes_Å3": {"Mn": 12.9, "S": 3.4, "O": 18.2}}, "ground_state": {"method": "r²SCAN+U", "program": "our DFT code", "energy_above_hull_meV_per_atom": 104, "magnetic_order": "antiferromagnetic"}, "notes_on_the_results": {"notes": ["The basins leave out 32% of the cell, where the density is under 0.001 electrons per bohr³.", "The remaining notes are on the crystal's structure and ground state.", "The crystal lies 104 meV per atom above another structure of this formula, a measured one (COD 1538523) in space group Cmcm."]}, "run_times": {"this_property": ["Our DFT code, r²SCAN+U single point with Bader charges (12 atoms, 216 k-points, spin-polarised): 40 s on 4 vCPUs (AMD EPYC)."]}}